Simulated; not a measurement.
{"formula": "Cs5BaTaP4", "space_group": "Cc", "property": "orbital make-up of the electronic states", "method": {"name": "r²SCAN+rVV10, with Löwdin's projections of the states", "program": "our DFT code", "known_error": "In our tests on 61 crystals, our DFT code and VASP agreed within 0.05 eV on a centre and 1 point on a share nine times in ten, but another choice of orbitals often changes a share by 10 to 60% of itself, and typically moves a centre by 0.1 eV, or by 0.3 for an early metal's d and 0.7 for a metal's p."}, "notes": ["Our DFT code projects the states on free atoms' orbitals, made orthogonal by Löwdin's method, and our own script averages over energy, so counts and shares are approximate.", "A shell's centre is the mean energy of the middle 80% of its filled states, over all its element's atoms, and its marks are the means around their 10% and 90% points. Its count includes its share of the bonds, so a formally empty shell has one too.", "Energies are from the valence-band top, and states are counted down to −17 eV. A shell may have gaps between its marks, so its centre is a mean and needn't be a level. Weight in a distant band can pull a mark far out, and the centre too.", "The shares of the highest filled and the lowest empty state are means over any states that are degenerate with them. Those within 0.3 eV can differ, since a flatter band nearby can outweigh that state.", "The empty d shell of Ba is projected on for the shares, and not for the counts.", "The empty d shell of Cs isn't projected on, so the other atoms' shares take in part of that weight.", "The d shell of Ba is wide enough to take in part of the neighbours' states, so its weight in the filled states can be too high.", "These states are calculated without spin–orbit coupling, which would split Ba 5p, Cs 5p and Ta 5d."], "caution": "Some of these results are doubtful; see the notes after them.", "structure": {"cell": {"a": 10.712, "b": 18.847, "c": 8.224, "beta": 94.66}, "sites": [["Cs", "4a", 0, 0.0309, 0], ["Cs", "4a", 0.0081, 0.3643, 0.3086], ["Cs", "4a", 0.2283, 0.429, 0.758], ["Cs", "4a", 0.2961, 0.0676, 0.3458], ["Cs", "4a", 0.3021, 0.2685, 0.4954], ["Ba", "4a", 0.201, 0.2341, 1.0056], ["Ta", "4a", 0.0045, 0.1714, 0.5978], ["P", "4a", -0.0023, 0.2913, 0.6995], ["P", "4a", 0.0221, 0.1739, 0.3083], ["P", "4a", 0.1854, 0.1128, 0.7262], ["P", "4a", 0.3126, 0.3867, 0.1546]], "relaxed_in": "r²SCAN+rVV10", "starting_structure": "a calculated one from the Open Quantum Materials Database"}, "values": {"filled_shells": {"Cs 5p": {"electrons_per_atom": 5.9, "centre_eV": -9.63, "lower_mark_eV": -10.3, "upper_mark_eV": -8.8}, "Ba 5p": {"electrons_per_atom": 6.0, "centre_eV": -13.53, "lower_mark_eV": -13.6, "upper_mark_eV": -13.2}, "Ta 5d": {"electrons_per_atom": 3.8, "centre_eV": null, "lower_mark_eV": null, "upper_mark_eV": -1.5}, "P 3p": {"electrons_per_atom": 4.5, "centre_eV": -1.26, "lower_mark_eV": -2.3, "upper_mark_eV": -0.3}}, "shares_within_0.3_eV_of_the_valence_band_top_percent": {"P 3p": 87, "Ba 5d": 3, "Ta 5d": 1, "the rest": 10}, "shares_within_0.3_eV_of_the_conduction_band_bottom_percent": {"Ta 5d": 11, "Ba 5d": 7, "P 3p": 4, "the rest": 78}, "shares_of_the_highest_filled_state_percent": {"P 3p": 90, "Ba 5d": 3, "the rest": 7}, "shares_of_the_lowest_empty_state_percent": {"P 3p": 6, "the rest": 93}}, "ground_state": {"method": "r²SCAN+rVV10", "program": "our DFT code", "energy_above_hull_meV_per_atom": 0, "magnetic_order": "none"}, "notes_on_the_results": {"notes": ["Part of Ta 5d lies far down, among the s bands, which pull its lower mark down to −6.4 eV, and can pull its centre too, which comes out at −1.99 eV, so neither is given as a value.", "The highest energy at which Cs 5p holds most of the states is −8.72 eV, with no empty range between that and the next filled states. The highest energy at which Ba 5p holds most of the states is −13.37 eV, and the next band begins 2.85 eV above that.", "The rest of the states lies in shells that aren't named, such as most elements' outer s, or in no orbital, as between the atoms. At the conduction-band bottom it is so large that the named shells are a poor description. Most metals' empty p shells aren't projected on, so their neighbours' counts and shares take in part of that weight.", "The remaining notes are on the crystal's structure and ground state.", "At its size, the gap in r²SCAN+rVV10 is typically 20 to 40% too narrow, by our tests, and can be under half the real one."]}, "run_times": {"this_property": ["Our DFT code, r²SCAN+rVV10 single point with density of states, 2 runs (22 atoms, 3×3×3 k-mesh, 252-point k-mesh for the density of states): 1.7 to 4.4 min each on 16 vCPUs.", "Of these, the runs added for the analysis of the shells (methods run: r²SCAN+rVV10) used 70 vCPU-minutes.", "Of these, the runs added for the analysis of the band edges (methods run: r²SCAN+rVV10) used 27 vCPU-minutes.", "A calculation may also rest on runs that weren't added for it."]}}